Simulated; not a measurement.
{"formula": "AgBi5Se8", "space_group": "F-43m", "property": "refractive index and optical absorption", "method": {"name": "r²SCAN with spin–orbit coupling, by independent particles, with the shift that would give HSE06's gap without the coupling, and without excitons, local fields or phonons", "program": "dft", "known_error": "In our tests it missed 15 measured gaps of compounds of Tl, Pb or Bi by 0.4 eV on average, mostly too low, and eight refractive indices were 4% too high."}, "notes": ["Each transition is smeared by 0.1 eV, which limits how well an onset is placed.", "The remaining notes are on the crystal's structure and ground state.", "r²SCAN+rVV10 puts Cu's and Ag's filled d levels too high, so such a compound's gap is typically 0.6 to 1.1 eV too narrow, and can close.", "With spin–orbit coupling a gap in r²SCAN+rVV10 is usually too narrow, so it needn't be nearer the real one than the gap without."], "caution": "Some of these results are doubtful; see the notes after them.", "structure": {"cell": {"a": 12.026}, "sites": [["Ag", "4a", 0, 0, 0], ["Bi", "4c", 0.25, 0.25, 0.25], ["Bi", "16e", 0.6299, 0.6299, 0.6299], ["Se", "16e", 0.3832, 0.3832, 0.3832], ["Se", "16e", 0.8711, 0.8711, 0.8711]], "relaxed_in": "r²SCAN+rVV10", "starting_structure": "a calculated one from the Alexandria database"}, "values": {"refractive_index_at_long_wavelengths": 3.72, "electronic_permittivity": 13.9, "refractive_index_at_589_nm": 4.51, "abbe_number": null, "onset_of_direct_absorption_at_1_per_μm_eV": 1.29, "onset_above_band_gap_eV": 0.11, "onset_of_direct_absorption_at_10_per_μm_eV": 1.42, "direct_absorption_at_589_nm_per_μm": 31, "efficiency_of_an_ideal_solar_cell_0.5_μm_thick_by_direct_absorption_percent": 29.2}, "ground_state": {"method": "r²SCAN+rVV10", "program": "dft", "energy_above_hull_meV_per_atom": 69, "magnetic_order": "none"}, "notes_on_the_results": {"notes": ["Every transition is moved up by 0.26 eV, which without the coupling would make the least direct gap 1.80 eV, as in HSE06. The coupling narrows r²SCAN's least direct gap by 0.50 eV, to 1.03 eV, which the shift makes 1.29 eV. It narrows r²SCAN's band gap by 0.43 eV, and the same change turns the 1.61 eV in HSE06 into 1.18 eV.", "Up to 8 eV, the mean ε₂, smoothed by 0.1 eV, has peaks of 17 at 2.7 eV and 14 at 4.1 eV.", "Light of 589 nm lies above the direct gap, so the index there is the real part of a complex one, which we haven't tested and which can change fast with the wavelength. The index doesn't rise from 656 nm to 486, where it is 4.39 and 3.91, so it has no Abbe number.", "Sunlight (AM1.5G) offers 40.9 mA/cm² above the band gap of 1.18 eV, of which a film 500 nm thick on a mirror, with no reflection at its front, absorbs 35.9 by direct transitions. With only the radiative loss of a perfect absorber with that gap, a film's efficiency would be 29.2%.", "Without the coupling, by the same functional and shift, absorption would reach 1 per μm at 1.80 eV, which is 0.19 eV above its band gap of 1.61 eV; at 589 nm the absorption would be 9.8 per μm and the index 4.31; a film's efficiency would be 23.5%.", "HSE06's own gap with the coupling is 1.08 eV, where this spectrum takes 1.18."]}, "run_times": {"this_property": ["r²SCAN single point, 2 runs (14 atoms): 5 s (3×3×3 k-mesh) and 17 s (5×5×5 k-mesh) on 4 vCPUs.", "r²SCAN single point with band energies, 3 runs (14 atoms, 3×3×3 k-mesh): from 11 s (bands at 7 k-points) to 25 s (bands at 22 k-points) on 4 vCPUs, summing to 55 s.", "HSE06 single point with band energies (14 atoms, 4×4×4 k-mesh, bands at 3 k-points): 2.0 min on 16 vCPUs (AMD EPYC).", "r²SCAN+SOC single point with band energies (14 atoms, 3×3×3 k-mesh, with a search for the band edges over many further k-points): 20 s on 16 vCPUs (AMD EPYC).", "r²SCAN+SOC single point with independent-particle optics (14 atoms, 5×5×5 k-mesh, 20×20×20 k-mesh for the optics, 374 bands): 21 min on 16 vCPUs (Intel Xeon).", "r²SCAN single point with independent-particle optics (14 atoms, 5×5×5 k-mesh, 20×20×20 k-mesh for the optics, 187 bands): 2.7 min on 16 vCPUs (AMD EPYC).", "r²SCAN single point with independent-particle optics (14 atoms, 4×4×4 k-mesh, 187 bands, k·p interpolation between the k-points): 42 s on 4 vCPUs (AMD EPYC).", "Together these used 7.0 vCPU-hours."]}}